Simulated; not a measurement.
{"formula": "YTa3Se6", "space_group": "P6_322", "property": "spin–orbit splittings at the band edges", "method": {"name": "r²SCAN with spin–orbit coupling", "program": "dft", "known_error": "In our tests on 11 semiconductors with no atom heavier than tellurium, r²SCAN's split-off energies were typically 5% under the measured ones (in Carrier and Wei, arXiv:cond-mat/0403409), while its gaps are usually too narrow, and its spin splittings have had only one test against measurement (Sakano et al., arXiv:1205.3005)."}, "notes": ["The bands, and so the gap, were made self-consistent with spin–orbit coupling, with no atom moved.", "Coordinates of k are in the reciprocal axes of the conventional cell.", "The remaining notes are on the crystal's structure and ground state.", "With spin–orbit coupling a gap in r²SCAN is usually too narrow, so it needn't be nearer the real one than the gap without."], "caution": "The crystal's structure or ground state is in some doubt; see the notes after the results.", "values": {"r²SCAN_gap_without_the_coupling_eV": 0.55, "r²SCAN_gap_with_the_coupling_eV": 0.43, "valence_top_at": "near k = (0, 0, 0.33)", "conduction_bottom_at": "near k = (0.5, 0, 0.04)", "valence_spin_splitting_meV": 130, "valence_spin_splitting_coefficient_α_eV_Å": 1.0, "conduction_spin_splitting_meV": 11, "conduction_spin_splitting_coefficient_α_eV_Å": 0.3}, "structure": {"cell": {"a": 6.035, "c": 14.357}, "sites": [["Y", "2c", "1/3", "2/3", 0.25], ["Ta", "2a", 0, 0, 0], ["Ta", "4f", "1/3", "2/3", 0.0014], ["Se", "12i", 0.0076, 0.334, 0.8843]], "relaxed_in": "r²SCAN", "starting_structure": "a guess, made by putting other elements into another crystal's structure, and relaxing or resizing it with learned potentials"}, "ground_state": {"method": "r²SCAN", "program": "dft", "energy_above_hull_meV_per_atom": 0, "magnetic_order": "none"}, "notes_on_the_results": {"notes": ["Without the coupling, neither edge is a threefold level that lies clear of the other bands, so no split-off energy is given.", "Spins at the valence edge: the band's two branches lie 128 meV apart. The edge lies 0.073 Å⁻¹ from A, where time reversal makes them meet, and 40 meV higher than the band there. Near A they part by 2αk, with a linear coefficient α of 1.02 eV Å along [0 0 1] and next to nothing across it. The spins keep mostly to one axis, along [0 0 1]. Their component along it makes up 100% of their squared length, with each direction of k weighted by its splitting squared. Rashba's pattern makes up 0% of the spins' squared length, with the same weights.", "Spins at the conduction edge: the band's two branches lie 11 meV apart. The edge lies 0.018 Å⁻¹ from M, where time reversal makes them meet, and 2.8 meV lower than the band there. Near M they part by 2αk, with a linear coefficient α of 0.30 eV Å along [0 0 1], 0.15 along [2 1 0], and next to nothing at right angles to both. The spins turn the opposite way to k as k goes round the point, in Dresselhaus's pattern. Their component along any one axis makes up at most 80% of their squared length, with each direction of k weighted by its splitting squared. Rashba's pattern makes up 0% of the spins' squared length, with the same weights.", "The remaining notes are on the crystal's structure and ground state.", "The ground state's band edges weren't searched for again with spin–orbit coupling, so its gap with that may be too wide.", "At its size, the gap in r²SCAN is typically 20 to 40% too narrow, by our tests, and can be under half the real one."]}, "run_times": {"this_property": ["r²SCAN+SOC single point with band energies (20 atoms, 50 k-points, with a search for the band edges over many further k-points): 5.8 min on 16 vCPUs (Intel Xeon)."]}}